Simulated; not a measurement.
{"material": "amorphous Si₈₈Zr₁₂ oxynitride with 46% N", "nominal_atomic_percent": {"N": 28.48, "O": 33.44, "Si": 33.51, "Zr": 4.57}, "how_its_cells_were_made": "The learned potential PET-MAD-S 1.6 cooled 6 melts of about 99 atoms (starting temperature 3700 to 4300 K) at 81 to 95 K/ps, with its pressure corrected to DFT's, to 45% of their starting temperature, and then to 300 K in a few ps. VASP, in r²SCAN+rVV10 without spin, then relaxed each glass's atoms and volume at 0 K. Springs kept the hot anions from pairing. So fast a quench leaves more disorder than a real glass has, and the composition may really crystallise or unmix.", "cell": "Number 1 of 6. One cell's values scatter about the glass's.", "atoms_in_the_cell": {"N": 30, "O": 35, "Si": 35, "Zr": 5}, "structure": {"method": "A learned potential's quench, last relaxed in r²SCAN+rVV10 by our DFT code.", "cubic_cell_side_angstrom": 10.782, "positions_angstrom": {"N": [[2.28, 3.49, 1.57], [5.13, 6.6, 4.86], [0.38, 9.33, 4.06], [6.64, 4.74, 10.52], [10.09, 0.02, 8.52], [0.23, 7.14, 2.44], [5.95, 0.73, 4.05], [6.83, 8.65, 6.59], [9.78, 2.93, 8.96], [0.49, 4.86, 10.45], [4.72, 9.25, 8.04], [4.46, 2.51, 9.77], [2.72, 7.93, 9.38], [2.55, 7.29, 4.12], [0.9, 0.51, 5.9], [8.07, 2.21, 4.02], [2.87, 6.89, 6.84], [3.35, 5.07, 10.26], [2.29, 6.54, 0.99], [1.99, 2.8, 9.34], [1.85, 9.05, 1.75], [0.49, 6.05, 5.4], [6.25, 6.25, 2.21], [10.78, 2.2, 0.48], [0.38, 6.62, 8.18], [2.98, 0.16, 4.51], [3.2, 2.1, 6.5], [9.96, 4.31, 6.58], [1.12, 1.19, 3.05], [9.63, 9.22, 6.27]], "O": [[4.83, 7.33, 0.2], [10.78, 7.58, 10.57], [3.98, 9.78, 0.02], [2.84, 4.53, 5.43], [8.64, 6.37, 1.38], [4.12, 0.1, 2.15], [3.85, 4.47, 7.82], [2.93, 0.15, 8.88], [5.19, 3.07, 1.41], [8.54, 10.23, 10.51], [0.57, 3.56, 4.22], [7.72, 0.4, 1.84], [4.18, 4.85, 3.04], [2.36, 0.9, 0.54], [9.16, 8.9, 1.75], [4.27, 8.97, 5.49], [7.9, 3.94, 1.86], [8.87, 5.87, 9.46], [3.77, 2.34, 3.5], [5.51, 0.51, 6.69], [8.66, 8.36, 8.6], [5.4, 3.57, 6.03], [7.29, 10.58, 8.42], [8.27, 2.06, 6.79], [8.49, 10.36, 4.13], [6.62, 4.39, 4.06], [9.15, 4.82, 3.96], [8.91, 7.77, 3.97], [4.66, 8.33, 2.77], [1.42, 9.2, 7.4], [7.14, 2.1, 10.47], [6.64, 8.82, 1.1], [8.82, 6.66, 6.66], [7.59, 4.15, 7.99], [6.3, 6.37, 8.3]], "Si": [[4.16, 7.89, 4.27], [3.64, 9.4, 9.28], [7.95, 9.73, 1.16], [1.25, 2.01, 1.61], [6.16, 9.97, 7.42], [3.0, 10.2, 1.24], [8.41, 8.19, 6.97], [8.73, 9.93, 8.9], [3.88, 3.47, 2.29], [0.38, 3.23, 9.88], [9.51, 9.19, 4.57], [7.55, 0.73, 3.45], [1.24, 10.77, 4.25], [8.01, 3.76, 3.47], [5.89, 3.09, 10.7], [3.43, 3.8, 9.21], [2.21, 6.18, 5.45], [7.33, 5.35, 9.04], [7.35, 5.34, 1.23], [0.05, 10.26, 7.06], [1.98, 4.92, 0.57], [9.35, 7.41, 2.42], [5.56, 5.53, 3.63], [3.41, 6.76, 10.5], [4.34, 0.72, 3.6], [10.44, 6.22, 9.71], [10.3, 6.0, 6.84], [8.94, 3.33, 7.54], [10.41, 4.6, 4.93], [1.81, 7.62, 7.91], [3.01, 1.51, 9.83], [1.31, 8.13, 3.31], [3.87, 3.64, 6.44], [5.58, 7.69, 1.59], [1.04, 7.66, 1.02]], "Zr": [[5.16, 7.3, 6.89], [3.32, 10.73, 6.56], [1.97, 2.37, 4.87], [9.06, 1.56, 10.28], [6.6, 2.06, 5.71]]}}, "density": {"method": "The volume that VASP's r²SCAN+rVV10 gave after the learned potential's quench.", "known_error": "It was 4% from the measured density (root mean square) in 45 oxide glasses and dense films.", "g_per_cm3": 3.2}, "thermal_conductivity": {"method": "Calculated by the harmonic theory of Allen and Feldman, in r²SCAN+rVV10 without spin, by our plane-wave PAW DFT code. That relaxed the cell's atoms again at its volume, to 0.003 eV/Å, and found its force constants by perturbation theory, at 500 eV and Γ. They were interpolated to 4×4×4 wavevectors, with the long-ranged forces of the Born charges. A mode's diffusivity sums its couplings to the others by the heat flux, and we gave that sum's delta function a Gaussian's standard deviation of 1.5 meV, which is four spacings of the lower half of the modes. The modes have Bose–Einstein statistics, and the structure is frozen at every temperature. Anharmonicity, the long free paths of sound waves, any electrons' heat and a film's interfaces are left out.", "known_error": "It usually reads low, and it failed its check on films. For about 55 bulk oxide glasses at room temperature, it gave a median 0.8 of the measured value, and 0.65 to 1.1 for eight in ten. About a quarter of those were measured as diffusivities, which we multiplied by our own heat capacities. For 19 oxide and nitride films the median was 0.8 too, but that range was 0.5 to 1.6, and it predicted the changes between one laboratory's films no better than assuming none. In–Zn and In–Ga–Zn oxides read 0.45 to 0.75, and no oxide of Hf or Zr could be checked. Other temperatures are nearly unchecked, and the cold values can be much lower still, as Si₃N₄'s was at 100 K.", "at_300_k_w_per_m_k": 1.05, "along_x_y_and_z_at_300_k_w_per_m_k": [1.02, 1.08, 1.05], "by_temperature_w_per_m_k": {"100 K": 0.433, "150 K": 0.658, "200 K": 0.827, "250 K": 0.953, "300 K": 1.05, "400 K": 1.18, "500 K": 1.26, "600 K": 1.31}}, "dielectric_response": {"method": "Perturbation theory in r²SCAN+rVV10 by our DFT code, on a shifted 2×2×2 mesh, with the ions' part from the harmonic modes at Γ. One soft mode can dominate that part in a cell.", "known_error": "These weren't themselves checked against measurements. In 356 oxide cells both constants were a median 2% above those of a method in VASP, whose static constant erred by about 25% against measured oxides. That one was 1.6 to 1.8 times too high for five of nine films with much La or Zr, and only 0.4 to 0.6 of the four highest measured constants, those of Nb₂O₅, SrTa₂O₆, LaLuO₃ and a bismuth borate.", "electronic_dielectric_constant": 3.48, "static_dielectric_constant": 8.27, "mean_born_charges_e": {"N": -2.32, "O": -2.0, "Si": 3.36, "Zr": 4.41}}, "run_times": ["r²SCAN+rVV10 relaxation, perturbation theory with a field and Allen–Feldman sums in our DFT code (105 atoms): 495 s on 16 vCPUs (AMD EPYC)."]}